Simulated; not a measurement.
{"formula": "Na3Mn3GeO8", "space_group": "C2/m", "property": "refractive index and optical absorption", "method": {"name": "r²SCAN+U by independent particles, moved to HSE06's gap, without excitons, local fields, phonons or spin–orbit coupling", "program": "dft", "known_error": "We have no test on magnets, and in our tests on 54 other crystals with direct gaps over 1.2 eV, it missed the refractive index measured below the gap by 3% on average."}, "notes": ["In a magnet one shift for all transitions is crude, and those within an ion's own shell, which colour many such crystals, are missing. Its magnetic order, with its orbitals, has less symmetry than the given structure, and so adds to any difference between polarisations. Domains, or warmth, would average that part out.", "The onsets share the error of HSE06's gap. In our tests on 44 magnetic insulators of 3d metals, HSE06 missed the measured gap, mostly an edge of absorption, by 0.7 eV on average, and was usually too wide.", "Coordinates of k are in the reciprocal axes of the conventional cell.", "The remaining notes are on the crystal's structure and ground state.", "In our tests on oxides, the gap in r²SCAN with a U missed measured ones by 0.5 eV on average, and was about as often too wide as too narrow.", "r²SCAN+U can choose the wrong magnetic order, or give one to a crystal that really has none."], "caution": "The crystal's structure or ground state is in some doubt; see the notes after the results.", "structure": {"cell": {"a": 10.961, "b": 5.703, "c": 6.369, "beta": 121.98}, "sites": [["Na", "2a", 0, 0, 0], ["Na", "4e", 0.25, 0.25, 0], ["Mn", "2d", 0, 0.5, 0.5], ["Mn", "4f", 0.25, 0.25, 0.5], ["Ge", "2c", 0, 0, 0.5], ["O", "4i", 0.2148, 0, 0.6739], ["O", "4i", 0.2525, 0, 0.3007], ["O", "8j", -0.0002, 0.2429, 0.3001]], "relaxed_in": "r²SCAN+U (U = 1.7 eV on Mn)", "starting_structure": "a calculated one from the Alexandria database"}, "values": {"refractive_index_at_long_wavelengths": 1.91, "electronic_permittivity": 3.65, "refractive_index_at_589_nm": 1.97, "refractive_index_at_589_nm_by_polarisation": {"at 58° from a": 1.76, "at 26° from c": 1.98, "nearly perpendicular to the ac plane": 2.14}, "birefringence_at_long_wavelengths": 0.328, "birefringence_at_589_nm": 0.371, "abbe_number": 21, "onset_of_direct_absorption_at_1_per_μm_eV": 3.39, "onset_above_band_gap_eV": 0.23, "onset_of_direct_absorption_at_10_per_μm_eV": 4.94, "direct_absorption_at_589_nm_per_μm": 0, "efficiency_of_an_ideal_solar_cell_0.5_μm_thick_by_direct_absorption_percent": 1.9}, "ground_state": {"method": "r²SCAN+U", "program": "dft", "energy_above_hull_meV_per_atom": 10, "magnetic_order": "ferrimagnetic", "kind_of_order_is_decided_in_this_method": false}, "notes_on_the_results": {"notes": ["Every transition is moved up by 1.50 eV, which makes the least direct gap 3.25 eV, as in HSE06. The band gap in HSE06 is 3.16 eV, and without phonons nothing is absorbed between the two.", "The transition across r²SCAN+U's least direct gap, at a point near k = (0.9, 0.51, −0.47), is weak: its Kane energy 2|p|²/m is 0.05 eV, as a mean over polarisations. The first transition at that point whose mean Kane energy is 1 eV or more lies 2.99 eV higher.", "Some polarisation reaches 1 per μm at 3.27 eV, and at 3.53 eV all of them do, a spread of 0.26 eV. The first polarisation lies at 11° from a and the last nearly perpendicular to the ab plane, 84° apart.", "Up to 10 eV, the mean ε₂, smoothed by 0.1 eV, has peaks of 0.81 at 3.7 eV, 3.1 at 6.0 eV and 4.1 at 7.1 eV.", "Sunlight (AM1.5G) offers 1.2 mA/cm² above the band gap of 3.16 eV, of which a film 500 nm thick on a mirror, with no reflection at its front, absorbs 0.7 by direct transitions. With only the radiative loss of a perfect absorber with that gap, a film's efficiency would be 1.9%.", "The remaining notes are on the crystal's structure and ground state.", "The magnetic order is undecided, since the lowest states are too close to rank with confidence.", "The gap depends on the order: in r²SCAN+U and on the same k-points, another state, with opposed spins and no net moment, has a gap that is 0.09 eV wider."]}, "run_times": {"this_property": ["HSE06 single point with band energies (15 atoms, 48 k-points, bands at 7 k-points, spin-polarised): 25 s on 16 vCPUs (AMD EPYC).", "r²SCAN+U single point with independent-particle optics (15 atoms, 240 k-points, 120-point k-mesh for the optics, 124 bands, k·p interpolation between the k-points, spin-polarised): 36 s on 16 vCPUs (AMD EPYC).", "r²SCAN+U single point with independent-particle optics (15 atoms, 240 k-points, 1 k-point for the optics, 36 empty bands, spin-polarised): 33 s on 16 vCPUs (AMD EPYC).", "Together these used 25 vCPU-minutes."]}}